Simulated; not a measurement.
{"formula": "La2EuB2N4", "space_group": "Immm", "property": "relaxed structure and formation energy", "method": {"name": "r²SCAN", "program": "dft", "known_error": "On compounds other than oxides and halides in our tests, it missed measured formation enthalpies by 0.06 eV per atom and volumes by 1.6% on average. Its competing phases and elements may have used any of our builds. Put on one zero, their energies agreed within 0.13 meV per atom in nine of ten, but about one magnetic run in fifty ended in another state."}, "notes": ["A learned potential took the relaxation's first steps, and DFT finished it. No distortion of lower symmetry was looked for, except any that an order of spins or orbitals brings, so the crystal may be unstable against one.", "The hull is built from a list of measured and predicted phases of these elements, in the same method. Most of those were relaxed by a learned potential and then loosely by DFT, which in a few left the potential's cell as it was.", "The states at the Fermi level are averaged over about 0.1 eV.", "Our list of phases has no other structure of this formula, so none was compared.", "r²SCAN puts Eu's filled 4f levels too high, which narrows the gap of a compound of divalent Eu or closes it, and its volume can be 5% too small.", "r²SCAN can choose the wrong magnetic order in a metal."], "caution": "Some of these results are doubtful; see the notes after them.", "values": {"formation_energy_eV_per_atom": -1.421, "energy_above_hull_meV_per_atom": 19, "cohesive_energy_eV_per_atom": 6.04, "band_gap_eV": 0.0, "states_at_fermi_level_per_eV_per_atom": 0.66, "unenhanced_sommerfeld_coefficient_mJ_per_K2_per_mol_of_atoms": 1.54, "density_g_per_cm3": 6.65, "volume_Å3_per_atom": 14.08, "magnetic_order": "ferromagnetic", "kind_of_order_is_decided_in_this_method": false, "net_moment_μB_per_formula_unit": 6.59, "dimensions_of_bonding": 3, "is_polar": false, "nearest_neighbours_Å": {"B–N": 1.46, "La–N": 2.53, "Eu–N": 2.72}, "neighbours": {"La": "6 N (2 at 2.53 and 4 at 2.60 Å), 4 B at 3.00 Å, 6 La (2 at 3.61 and 4 at 3.83 Å) and 4 Eu (2 at 3.74 and 2 at 3.89 Å)", "Eu": "8 N at 2.72 Å, 4 B at 2.89 Å, 2 Eu at 3.61 Å and 8 La (4 at 3.74 and 4 at 3.89 Å)", "B": "2 N at 1.46 Å (124° apart), 1 B at 1.89 Å and 2 Eu at 2.89 Å", "N": "1 B at 1.46 Å, 3 La (1 at 2.53 and 2 at 2.60 Å) and 2 Eu at 2.72 Å"}, "lowest_mixture_of_other_formulas": [{"formula": "La3B2N4", "space_group": "Immm", "share_of_atoms": 0.667, "formation_energy_eV_per_atom": -1.514, "structure_is_from": "the Materials Project"}, {"formula": "Eu3B2N4", "space_group": "P2_12_12_1", "share_of_atoms": 0.333, "formation_energy_eV_per_atom": -1.291, "structure_is_by_analogy": true}], "energy_above_that_mixture_meV_per_atom": 19}, "structure": {"cell": {"a": 3.612, "b": 6.404, "c": 10.958}, "sites": [["La", "4i", 0, 0, 0.2986], ["Eu", "2b", 0, 0.5, 0.5], ["B", "4g", 0, 0.3525, 0], ["N", "8l", 0, 0.2464, 0.1176]], "relaxed_in": "r²SCAN", "before_relaxation": {"source": "a calculated one, made by putting other elements into a structure from the Materials Project or the Crystallography Open Database and relaxing it with the learned potential PET-OMat", "space_group": "Immm", "cell": {"a": 3.634, "b": 6.415, "c": 10.974}, "sites": [["La", "4i", 0, 0, 0.2979], ["Eu", "2b", 0, 0.5, 0.5], ["B", "4g", 0, 0.3516, 0], ["N", "8l", 0, 0.248, 0.1182]]}}, "notes_on_the_results": {"notes": ["Through its 6 N, La shares edges with 6 La and 4 Eu, and corners with 4 Eu. Through its 8 N, Eu shares faces with 2 Eu, edges with 8 La, and corners with 8 La. That count leaves out B.", "The formation energy is relative to double hcp La, distorted bcc Eu (antiferromagnetic in r²SCAN), α-rhombohedral B and N₂ molecules.", "The magnetic order is undecided, since the lowest states are too close to rank with confidence."]}, "run_times": {"relaxation_and_ground_state": ["r²SCAN single point, 6 runs (9 atoms, spin-polarised): from 13 s (360 k-points, light settings) to 42 s (288 k-points, light settings) on 4 vCPUs (Intel Xeon), summing to 2.5 min.", "r²SCAN single point, 10 runs (spin-polarised): from 11 s (18 atoms, 120 k-points, light settings) to 2.3 min (36 atoms, 192 k-points) on 16 vCPUs (Intel Xeon), summing to 6.0 min.", "r²SCAN relaxation, 4 runs (spin-polarised): from 11 s (9 atoms, 768 k-points, 3 steps) to 3.3 min (36 atoms, 192 k-points, 4 steps) on 16 vCPUs, summing to 4.5 min.", "r²SCAN single point with band energies (9 atoms, 768 k-points, bands at 281 k-points, spin-polarised): 24 s on 16 vCPUs (Intel Xeon).", "Together these used 3.1 vCPU-hours."]}}